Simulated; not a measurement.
{"material": "amorphous Si₀.₇Zr₀.₃O₂ on Ge", "family": "amorphous insulators on silicon, germanium and other cubic channels", "design": {"channel": "Ge", "host": "Si", "guest": "Zr", "share": 0.3, "nitrogen": 0}, "what": "one cell of amorphous Si₀.₇Zr₀.₃O₂", "formula": "Zr11O74Si26", "method": "Quenched from the melt with the learned potential PET-MAD, which also gave the vibrations, and relaxed with its cell in r²SCAN (our DFT code). The gap with vibrations is from one snapshot, so its difference from the gap at rest is noisy. A gap is at Γ. It passes over one filled level for every 20 anions, and up to as many empty ones that are spread over fewer than ten atoms. The optical permittivity is from r²SCAN in VASP.", "check_against_measurements": {"summary": "This method failed its check, against internal photoemission from one group on 12 channels and photoemission from seven groups on silicon. Between channels, a change in the insulator's conduction edge over the channel's valence edge was 0.68 eV off (root mean square), where 0.5 was allowed and predicting no change gives 0.70. A change of insulator was 0.69 eV off for electrons, against 0.64, and 0.87 for holes, against 0.92. Without silica, both were about twice as far off as predicting no change. Against internal photoemission, the conduction edges of insulators other than silica lay 0.5 eV too low on silicon, on average, and 0.5 eV too high on germanium. Barriers for holes were 0.7 eV too high on average, and Al₂O₃'s and HfO₂'s on silicon 0.9 to 2.3 eV too high. Nine of the alloy channels weren't compared, SiGe among them. The channel's gap, which the barrier for electrons subtracts, is unchecked, as are the density, the permittivity and the bonds.", "properties": {}}, "caveats": ["By our own rule, a cell is partly crystallised if its cations' strongest Bragg peak is over half a perfect crystal's. Glassy ones have 0.15 to 0.4 of it, and some lie between.", "The hybrid's gaps of these glasses can miss those of real films by about 2 eV either way. Silica's is 9.9 eV against a measured 8.9 (Afanas'ev and Stesmans, 2000)."], "quench_ps": 13.8, "partly_crystallised": false, "density_g_cm3": 2.912, "optical_permittivity_zz": 2.628, "gap_ev": {"r2scan": 5.01, "hse06": 6.169, "dielectric_dependent_pbe0": 8.273, "dielectric_dependent_pbe0_with_vibrations": 8.154}, "cations": {"Si": {"anions_around": 4.0, "median_bond_angstrom": 1.621}, "Zr": {"anions_around": 5.636, "median_bond_angstrom": 2.048}}, "largest_force_left_ev_angstrom": 0.028, "structure_from_learned_potential": {"lattice_angstrom": [[11.835, 0.0, 0.0], [0.0, 11.835, 0.0], [0.0, 0.0, 11.835]], "sites_fractional": [["O", 0.8034, 0.3637, 0.8829], ["Si", 0.9319, 0.7582, 0.7898], ["O", 0.8785, 0.8726, 0.1627], ["O", 0.0626, 0.5513, 0.4728], ["Si", 0.0012, 0.5629, 0.1266], ["O", 0.0543, 0.5433, 0.2501], ["Si", 0.5133, 0.9986, 0.6527], ["O", 0.0077, 0.8781, 0.4867], ["O", 0.1632, 0.0351, 0.3604], ["Si", 0.1565, 0.1104, 0.8564], ["O", 0.6857, 0.3721, 0.4168], ["O", 0.5904, 0.4102, 0.9629], ["O", 0.5687, 0.4825, 0.5762], ["Zr", 0.9006, 0.4938, 0.8931], ["O", 0.8025, 0.8894, 0.4898], ["O", 0.7613, 0.0651, 0.2101], ["O", 0.5792, 0.2023, 0.0748], ["Zr", 0.3756, 0.7099, 0.3253], ["Si", 0.1954, 0.9274, 0.2828], ["O", 0.2493, 0.1857, 0.7945], ["O", 0.6121, 0.0147, 0.7465], ["Si", 0.9146, 0.0872, 0.744], ["Si", 0.7508, 0.6247, 0.1159], ["O", 0.8827, 0.6308, 0.1503], ["Zr", 0.6503, 0.7969, 0.4804], ["O", 0.385, 0.8419, 0.8977], ["O", 0.9909, 0.46, 0.7635], ["O", 0.1212, 0.1848, 0.9681], ["Si", 0.3116, 0.9024, 0.8004], ["Si", 0.8609, 0.1571, 0.2244], ["O", 0.2137, 0.6098, 0.6306], ["O", 0.5157, 0.7409, 0.3961], ["O", 0.5821, 0.2219, 0.835], ["O", 0.1964, 0.6433, 0.8586], ["O", 0.2317, 0.417, 0.5095], ["Zr", 0.656, 0.3655, 0.8158], ["O", 0.9178, 0.0367, 0.6172], ["Zr", 0.9151, 0.8502, 0.3434], ["O", 0.0403, 0.7067, 0.7248], ["Si", 0.9095, 0.9076, 0.5764], ["O", 0.9849, 0.463, 0.039], ["Si", 0.9791, 0.5648, 0.3655], ["Si", 0.5574, 0.076, 0.0303], ["O", 0.6274, 0.5635, 0.7706], ["O", 0.4803, 0.3056, 0.477], ["O", 0.0776, 0.6572, 0.0571], ["O", 0.8209, 0.276, 0.2774], ["Zr", 0.356, 0.9258, 0.0467], ["Si", 0.5234, 0.3263, 0.0464], ["O", 0.4016, 0.3077, 0.9855], ["O", 0.1248, 0.1804, 0.192], ["O", 0.8453, 0.6563, 0.826], ["O", 0.283, 0.8443, 0.3451], ["Si", 0.0922, 0.1448, 0.3212], ["O", 0.8841, 0.3082, 0.4944], ["O", 0.8256, 0.018, 0.8217], ["O", 0.5159, 0.6556, 0.9766], ["O", 0.199, 0.8155, 0.0201], ["O", 0.6994, 0.7484, 0.0819], ["O", 0.9243, 0.6901, 0.3658], ["O", 0.2774, 0.6114, 0.4161], ["O", 0.3935, 0.9744, 0.7176], ["O", 0.2305, 0.9902, 0.8778], ["Si", 0.1742, 0.6923, 0.7315], ["O", 0.518, 0.495, 0.3624], ["O", 0.438, 0.0697, 0.9597], ["Si", 0.5504, 0.5021, 0.2311], ["Si", 0.4244, 0.6631, 0.0732], ["Si", 0.4201, 0.234, 0.5773], ["O", 0.4548, 0.5946, 0.1914], ["O", 0.2903, 0.209, 0.542], ["O", 0.238, 0.8146, 0.7258], ["O", 0.6883, 0.8369, 0.8508], ["O", 0.0416, 0.0745, 0.7936], ["O", 0.5346, 0.9752, 0.1238], ["Si", 0.5637, 0.4104, 0.4606], ["Zr", 0.6639, 0.6789, 0.8954], ["Si", 0.6992, 0.973, 0.8419], ["Zr", 0.4073, 0.2169, 0.8457], ["O", 0.7161, 0.8362, 0.3128], ["O", 0.7515, 0.5637, 0.9934], ["O", 0.4037, 0.7831, 0.1388], ["O", 0.8741, 0.4787, 0.3603], ["O", 0.0866, 0.2886, 0.6178], ["O", 0.4279, 0.2999, 0.6968], ["O", 0.7658, 0.445, 0.6633], ["O", 0.6738, 0.5559, 0.2062], ["O", 0.5561, 0.8997, 0.5698], ["O", 0.6988, 0.6624, 0.5738], ["Si", 0.1973, 0.5488, 0.5075], ["Si", 0.198, 0.6823, 0.9885], ["Si", 0.1808, 0.2892, 0.5212], ["Zr", 0.9324, 0.3456, 0.6516], ["O", 0.2592, 0.976, 0.1706], ["O", 0.078, 0.8593, 0.2482], ["O", 0.5225, 0.3859, 0.1697], ["O", 0.9244, 0.1848, 0.1041], ["O", 0.6686, 0.0217, 0.9687], ["O", 0.4906, 0.1154, 0.586], ["Si", 0.674, 0.5454, 0.6393], ["Si", 0.8182, 0.3561, 0.3885], ["O", 0.047, 0.0102, 0.0576], ["O", 0.9578, 0.1029, 0.3119], ["Si", 0.0541, 0.1449, 0.0799], ["O", 0.301, 0.6124, 0.0432], ["Zr", 0.7069, 0.9091, 0.1665], ["Zr", 0.0213, 0.853, 0.066], ["O", 0.8738, 0.2152, 0.7343], ["O", 0.88, 0.835, 0.6892], ["O", 0.9663, 0.8202, 0.9076], ["O", 0.1201, 0.2485, 0.4034]]}, "structure_after_r2scan": {"lattice_angstrom": [[11.702, -0.047, 0.205], [-0.047, 12.1, -0.052], [0.205, -0.052, 11.755]], "sites_fractional": [["O", 0.8088, 0.3743, 0.8639], ["Si", 0.936, 0.7632, 0.7869], ["O", 0.8811, 0.8621, 0.1606], ["O", 0.0618, 0.5463, 0.4738], ["Si", 0.9951, 0.5643, 0.1262], ["O", 0.0529, 0.5426, 0.2462], ["Si", 0.5144, 0.0047, 0.6534], ["O", 0.0145, 0.875, 0.4782], ["O", 0.1631, 0.0392, 0.3553], ["Si", 0.1642, 0.0949, 0.8489], ["O", 0.6817, 0.383, 0.4165], ["O", 0.5927, 0.406, 0.9792], ["O", 0.5624, 0.4894, 0.582], ["Zr", 0.9034, 0.5049, 0.8858], ["O", 0.808, 0.8846, 0.4889], ["O", 0.7679, 0.0602, 0.2079], ["O", 0.5733, 0.2011, 0.0832], ["Zr", 0.3728, 0.7179, 0.3285], ["Si", 0.1953, 0.9296, 0.2817], ["O", 0.2638, 0.1629, 0.7854], ["O", 0.6101, 0.0181, 0.7496], ["Si", 0.9234, 0.0841, 0.7379], ["Si", 0.7425, 0.6203, 0.1156], ["O", 0.8723, 0.6223, 0.157], ["Zr", 0.6491, 0.8006, 0.4811], ["O", 0.3949, 0.8394, 0.8954], ["O", 0.9922, 0.4703, 0.7524], ["O", 0.1269, 0.1737, 0.9586], ["Si", 0.3165, 0.8905, 0.7987], ["Si", 0.8624, 0.1574, 0.2252], ["O", 0.2155, 0.5977, 0.6325], ["O", 0.5127, 0.7438, 0.402], ["O", 0.5843, 0.2364, 0.8268], ["O", 0.1902, 0.6346, 0.8616], ["O", 0.2367, 0.4183, 0.4974], ["Zr", 0.6514, 0.3819, 0.8219], ["O", 0.9235, 0.0356, 0.6089], ["Zr", 0.9181, 0.8372, 0.3418], ["O", 0.0437, 0.7055, 0.7224], ["Si", 0.916, 0.9078, 0.5714], ["O", 0.9842, 0.4709, 0.0312], ["Si", 0.9794, 0.5589, 0.3673], ["Si", 0.5584, 0.0773, 0.0346], ["O", 0.6229, 0.5715, 0.7758], ["O", 0.4832, 0.3068, 0.4863], ["O", 0.0702, 0.6629, 0.0604], ["O", 0.8137, 0.2702, 0.2824], ["Zr", 0.3656, 0.9203, 0.0453], ["Si", 0.5171, 0.3223, 0.0573], ["O", 0.3989, 0.3019, 0.9913], ["O", 0.1329, 0.1798, 0.1844], ["O", 0.8444, 0.6662, 0.8251], ["O", 0.2812, 0.8509, 0.347], ["Si", 0.0966, 0.1479, 0.3157], ["O", 0.8695, 0.3022, 0.5022], ["O", 0.8292, 0.0161, 0.8143], ["O", 0.5154, 0.6503, 0.9805], ["O", 0.2037, 0.81, 0.0174], ["O", 0.6964, 0.7444, 0.0854], ["O", 0.9232, 0.6811, 0.371], ["O", 0.2724, 0.6173, 0.4149], ["O", 0.3955, 0.9584, 0.7093], ["O", 0.2304, 0.9756, 0.8746], ["Si", 0.1767, 0.6819, 0.7328], ["O", 0.5069, 0.4955, 0.3705], ["O", 0.4414, 0.0685, 0.9618], ["Si", 0.5361, 0.499, 0.2367], ["Si", 0.4205, 0.659, 0.0782], ["Si", 0.4143, 0.241, 0.5868], ["O", 0.4437, 0.5923, 0.1976], ["O", 0.2874, 0.2154, 0.5429], ["O", 0.2484, 0.7975, 0.7279], ["O", 0.685, 0.8454, 0.8569], ["O", 0.0503, 0.0621, 0.7839], ["O", 0.5382, 0.9724, 0.1226], ["Si", 0.5583, 0.416, 0.4668], ["Zr", 0.6649, 0.688, 0.8976], ["Si", 0.6999, 0.9782, 0.8413], ["Zr", 0.4112, 0.2176, 0.847], ["O", 0.7166, 0.8352, 0.3138], ["O", 0.7482, 0.5664, 0.9887], ["O", 0.4042, 0.7795, 0.1411], ["O", 0.8791, 0.4682, 0.3638], ["O", 0.0822, 0.3, 0.6112], ["O", 0.4166, 0.311, 0.7046], ["O", 0.7623, 0.457, 0.6608], ["O", 0.6609, 0.5507, 0.2035], ["O", 0.5654, 0.9196, 0.5591], ["O", 0.692, 0.6696, 0.5772], ["Si", 0.1972, 0.5455, 0.5057], ["Si", 0.1951, 0.6789, 0.9905], ["Si", 0.1811, 0.2948, 0.5147], ["Zr", 0.9249, 0.3472, 0.656], ["O", 0.2604, 0.9723, 0.1652], ["O", 0.0792, 0.86, 0.2464], ["O", 0.5049, 0.3823, 0.1811], ["O", 0.9291, 0.189, 0.1039], ["O", 0.6732, 0.0346, 0.9665], ["O", 0.4828, 0.1253, 0.6068], ["Si", 0.6687, 0.5533, 0.6411], ["Si", 0.8139, 0.352, 0.393], ["O", 0.0443, 0.0116, 0.0613], ["O", 0.9606, 0.1109, 0.3104], ["Si", 0.0583, 0.1439, 0.0761], ["O", 0.2958, 0.6114, 0.0471], ["Zr", 0.7122, 0.9063, 0.1676], ["Zr", 0.0279, 0.8562, 0.0612], ["O", 0.8897, 0.2109, 0.739], ["O", 0.8885, 0.838, 0.6863], ["O", 0.9716, 0.8239, 0.9044], ["O", 0.1257, 0.2507, 0.3966]]}, "run_times": ["r²SCAN and HSE06 on the channel's crystal in our DFT code (8 atoms): 44 s on 16 vCPUs (Intel Xeon).", "melt, quench and vibrations of the glass with PET-MAD, 6 runs (111 atoms): 1,100 to 2,789 s each on 4 vCPUs (AMD EPYC, Intel Xeon).", "r²SCAN relaxation of the glass in our DFT code, 6 runs (111 atoms): 137 to 367 s each on 16 vCPUs (AMD EPYC, Intel Xeon).", "levels of the glass in our DFT code, once with HSE06 and twice with dielectric-dependent PBE0, 6 runs (111 atoms): 236 to 490 s each on 16 vCPUs (AMD EPYC, Intel Xeon).", "melt and quench of the insulator on the channel with PET-MAD, 10 runs (236 atoms): 626 to 1,889 s each on 16 vCPUs (AMD EPYC, Intel Xeon).", "r²SCAN relaxation of the stack in our DFT code, 10 runs (236 atoms): 250 to 776 s each on 16 vCPUs (AMD EPYC, Intel Xeon)."]}